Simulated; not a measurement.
{"formula": "TiFeZn4", "space_group": "F-43m", "property": "optical response and colour of a metal", "method": {"name": "r²SCAN", "program": "dft", "known_error": "In our tests on 21 metals, its reflectance near 633 nm missed the measured one by 4 percentage points in the median, but by 19 to 28 in copper, TiN and AuAl₂, and in an earlier test by 38 in VN."}, "notes": ["The spectrum is that of independent particles, without local fields or spin–orbit coupling. The free electrons' damping isn't calculated, but taken as 0.1 eV. The transitions between bands are smeared by 0.1 eV, and their lifetimes, which would smooth peaks and dips, are left out.", "A reflectance is a flat surface's at normal incidence, and the colour is that of its mirror reflection in daylight. They and ε are means over polarisations. The film is free-standing and has that mean ε, and the sunlight is AM1.5G. The sphere is far smaller than the wavelength, and a value for a range is a mean over photon energy. The dip is the lowest clear local minimum from 390 to 750 nm, and its place is only rough.", "These are the figures of the magnetic order that is given, and can change much with that order. The plasma energy and colour can be far off if the moments are false.", "The lowest plasmon is taken as the first energy at which ε₁ rises through zero with an ε₂ under 2, or under 5 if that zero is sharp. The strongest peak of energy loss can lie far higher. Over 8 eV ε₁ often grazes zero, so the plasmon can be many eV wide, and another zero could have counted. Its energy hasn't been tested against measurement.", "The remaining notes are on the crystal's structure and ground state.", "r²SCAN puts the magnetic metals Cr, Fe and Co too low in energy beside many of their compounds, so one that has been made can seem unstable, most of all where that element is among its competing phases.", "r²SCAN can give a metal moments that are too large, or that the real one lacks, and can choose the wrong order."], "structure": {"cell": {"a": 6.945}, "sites": [["Ti", "4a", 0, 0, 0], ["Fe", "4c", 0.25, 0.25, 0.25], ["Zn", "16e", 0.6246, 0.6246, 0.6246]], "relaxed_in": "r²SCAN", "starting_structure": "a calculated one from the Alexandria database"}, "values": {"unscreened_plasma_energy_of_free_electrons_eV": 3.42, "lowest_plasmon_eV": 14.2, "interband_onset_eV": null, "reflectance_percent": {"450 nm": 45, "550 nm": 59, "633 nm": 66, "650 nm": 67}, "permittivity_at_633_nm": {"ε1": -11, "ε2": 23}, "dip_in_reflectance": {"wavelength_nm": 410, "reflectance_percent": 39}, "interband_ε2": {"0.5 eV": 33, "0.75 eV": 29, "1 eV": 43, "1.25 eV": 45, "1.5 eV": 40, "2 eV": 21, "3 eV": 10, "5 eV": 15}, "plasmonic_quality_−ε1/ε2_at_633_nm": 0.46, "colour_CIELAB": {"L*": 81, "a*": 1, "b*": 15, "C*": 15}, "sunlight_absorbed_by_an_opaque_piece_percent": 41, "daylight_through_a_10_nm_film_percent": 27, "absorption_of_a_small_sphere_in_water_um2_per_um3": {"400 to 700 nm": 18, "700 to 1350 nm": 3.2}, "mean_interband_ε2_from_800_to_2500_nm": 38}, "ground_state": {"method": "r²SCAN", "program": "dft", "energy_above_hull_meV_per_atom": 77, "magnetic_order": "ferrimagnetic"}, "notes_on_the_results": {"notes": ["The mean ε₁ first rises through zero at 0.54 eV, but with an ε₂ of 38 that is too damped to count as a plasmon. The lowest zero that is sharp, or has little loss, is the plasmon at 14.20 eV.", "Up to 8 eV, the mean ε₂ of the transitions between bands has local peaks of 47 at 1.2 eV, 14 at 3.4 eV and 15 at 5.0 eV. It is already over 1 at 0.3 eV, the lowest energy that is looked at, so no onset is given. A clear window, in which it stays under 1 just above the plasmon, is looked for only where the plasmon lies under 5 eV.", "Between 0.5 and 5 eV, a small sphere of it in water absorbs with its most prominent peak at 4.16 eV, where its cross-section for each volume is 37 μm² per μm³ and ε is 1.0 + 10i. The sphere's plasmon needs ε₁ near −3.5 and a small ε₂."]}, "run_times": {"this_property": ["r²SCAN single point with independent-particle optics (6 atoms, 1,024 k-points, 76 bands, k·p interpolation between the k-points, spin-polarised): 77 s on 4 vCPUs (Intel Xeon)."]}}